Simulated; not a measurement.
{"defect": "a vacancy of Si", "place": "7.5 Å into the Si from interface 1, the (001) interface of Ge under Si", "stack": "Ge on Si(001)", "series": ["the Si vacancy in a stack of Ge on Si(001), by its depth at interface 1, the (001) interface of Ge under Si"], "model": "The clean cell has 240 atoms and is 12.2 × 12.2 Å in the plane. It repeats 17 Å of Ge and 16 Å of Si, with no vacuum. The cell is a coherent (001) superlattice of 17 Å of Ge and 16 Å of Si, with Si's r²SCAN lattice constant in the plane (a = 5.444 Å). The Ge is compressed by 4.1%. It was built from the ideal lattices, and r²SCAN relaxed its atoms and its period.", "method": "Plane-wave PAW DFT in our DFT code, with waves that fade out about a cutoff of 510 eV and end at 561, the one k-point (¼, ¼, ¼) and 0.01 eV of Gaussian smearing. The meta-GGA r²SCAN and the screened hybrid HSE06 each relaxed all the atoms, at a fixed lattice. The learned potential PET-MAD, which knows no charge, relaxed 64 starts near this site and proposed 32 forms. Rough neutral single points, and then the relaxed states' orbitals, suggested which charges could be stable with the Fermi level between about -1.0 and 1.1 eV on HSE06's scale below. No charge past ±4 was tried, nor past ±2 in a cell that differs from the clean one only by an O atom or an added H. r²SCAN relaxed the likeliest forms, and some that were built by rule, with the charge +2, +1, 0, −1, −2, −3 or −4. In each charge that it held, it also relaxed any new form among the lowest two that another learned potential found from those forms and 32 or more distortions. That search had two rounds, whose starts and forms are counted together, repeats included. The second had more and other distortions, and handed up to twice as many forms to r²SCAN. HSE06 relaxed the lowest of them and further starts, with the charge 0, −1 or −2. Each charge's lowest state was then solved again, in every functional, with a free spin and a search for lower electronic states. A charge counts only if it stays at the defect. Its periodic images are removed by this study's own solution of Komsa and Pasquarello's model, with a Gaussian charge and a fitted dipole between layers of calculated permittivity, lined up at the far atoms. As a check, HSE06 relaxed each state again in a cell of twice the area, without that search. A layer's band edges are calculated apart, in the same functional on a k-mesh, and lined up by the potential at its inner atoms. They are the bulk material's, and lack a thin layer's confinement, though a monolayer's are those of the lone sheet. A crystal's have r²SCAN's shift from spin–orbit coupling, which nothing else has, and a glass's lie in the tails of its bands. No energy has vibrations or temperature.", "known_errors": "Against 10 measured levels of dangling bonds at Si and SiC under SiO₂, HSE06 was 0.58 eV off on average (28% of the gap). That failed our check, as it did no better between like cases than predicting no change. On Si its +1/0 levels were on average 0.31 eV too low (28%), and its 0/−1 levels 0.13 eV too high (12%). On SiC those of a C adatom over a second-layer C, which may not be the measured centre, were 2.01 eV too high (62%). Against 46 measured levels of main-group defects in bulk crystals, placed in the middle of such stacks' channels, HSE06 gave a value for 43, and was 0.13 eV off on average (7% of the gap). That missed our marks, but beat predicting no change between like cases. Against 24 measured levels of transition metals placed likewise, HSE06 was 0.18 eV off on average (13% of the gap). That passed our check. Against 7 measured valence offsets of heterojunctions, HSE06 was 0.12 eV off on average (23% of their size). That missed our marks, but beat predicting no change between like cases. HSE06's isotropic hyperfine couplings were a median of 22% from 9 measured ones. That missed our marks, but beat predicting no change between like cases. This stack's HSE06 barrier for holes from Ge into Si, as a mean over its interfaces, is 0.19 eV (24%) over the median of 2 laboratories' measurements. A 4×4 k-mesh moved r²SCAN's formation energies of seven defects by up to 0.03 eV (about 1%) in a stack on Si that is 12 Å wide, and a Si vacancy's by 0.18 eV (about 5%) in one of 11 Å. The search for forms had one round unless the method says two, and it can miss a lower one, above all in a glass. After one round, a harder search put some charge over 0.1 eV lower in r²SCAN in 18 of 70 random defects, by 0.55 eV on average (19% of those formation energies) and up to 1.3. After two, a third round did so in 8 of 50 others, by 0.47 eV on average (23% of those formation energies) and up to 1.0. A state with fewer than two unpaired electrons had our DFT code's light search for lower electronic states, and its standard one lowered none of 180 such states. In 139 defects, VASP's r²SCAN levels on the same structures differed by 0.02 eV on average (0.8% of the first layer's HSE06 gap).", "notes": ["In HSE06 the conduction band of Si reaches into the gap of Ge, to 0.16 eV, so a level or a Fermi level over that lies in that band.", "At a level outside the gap of Ge, one of the two charges would in time give its carrier to those bands. It stays at the defect here, since this thin cell's gap is wider or its own atoms hold it."], "conventions": "Edges, levels and orbitals count from each functional's own valence edge of Ge, where that layer comes nearest to the defect. A formation energy has the Fermi level there, and exchanges atoms with Si. A solid element has its r²SCAN structure, a dense k-mesh, and no spin unless it's Cr, Mn, Fe, Co or Ni. Atoms keep their numbers in the clean stack. The near atoms' places count from the defect's centre, with z across the layers. Each is at its periodic image nearest that, so a bond may cross the cell's edge. An IAO charge is an atom's charge in our DFT code's intrinsic atomic orbitals. A distortion includes any shift of whole layers against each other, which so small a cell can exaggerate.", "the_site_in_the_clean_stack_in_HSE06": {"atoms": [{"atom": "Si171", "bonds_angstrom": ["Si 2.355", "Si 2.355", "Si 2.355", "Si 2.355"], "bond_angles_degrees": [109.4, 109.4, 109.4, 109.4, 109.6, 109.6], "iao_charge": 0.0}], "distances_between_its_neighbours_angstrom": [3.84, 3.84, 3.84, 3.84, 3.85, 3.85]}, "band_edges_eV": {"HSE06": {"Ge": {"valence": 0.0, "conduction": 0.45}, "Si": {"valence": -0.96, "conduction": 0.16}}, "HISS": {"Ge": {"valence": 0.0, "conduction": 0.66}, "Si": {"valence": -1.03, "conduction": 0.38}}, "TASK": {"Ge": {"valence": 0.0, "conduction": 0.56}, "Si": {"valence": -0.94, "conduction": 0.07}}, "r²SCAN": {"Ge": {"valence": 0.0, "conduction": 0.18}, "Si": {"valence": -0.9, "conduction": -0.15}}, "G₀W₀ from HSE06, in the bulk crystal, on HSE06's scale, with no like correction to the defect's levels": {"known_error": "G₀W₀'s edges aren't shown to be better than the hybrids'.", "Ge": {"valence": -0.54, "conduction": 0.08}, "Si": {"valence": -1.51, "conduction": -0.11}}}, "lowest held charges as the Fermi level rises through the gap of Ge": {"HSE06": ["−2"], "HISS": ["−1", "−2"], "TASK": ["−2"], "r²SCAN": ["−2"]}, "charge_transition_levels": [{"charges": "0/−1", "eV": {"HSE06": -0.21, "HISS": -0.12, "TASK": -0.31, "r²SCAN": -0.37}, "against Ge": {"under the valence edge": ["HSE06", "HISS", "TASK", "r²SCAN"]}, "in_HSE06": {"both_charges_can_be_the_lowest": true, "from the edges of Ge, eV": {"over_valence": -0.21, "under_conduction": 0.66}, "from the edges of Si, eV": {"over_valence": 0.75, "under_conduction": 0.38}, "at the fixed atoms of charge 0": {"vertical_level_eV": 0.0, "relaxation_energy_eV": 0.22}, "at the fixed atoms of charge −1": {"vertical_level_eV": -0.38, "relaxation_energy_eV": 0.17}, "eV in a cell of twice the area": -0.2}}, {"charges": "−1/−2", "eV": {"HSE06": -0.1, "HISS": 0.17, "TASK": -0.27, "r²SCAN": -0.27}, "against Ge": {"under the valence edge": ["HSE06", "TASK", "r²SCAN"], "in the gap": ["HISS"]}, "in_HSE06": {"both_charges_can_be_the_lowest": true, "mass_weighted_distortion_angstrom_root_u": 6.1, "note": "The two charges differ in their bonds, so the distortion and any relaxation energy include that rebonding, which may have a barrier.", "from the edges of Ge, eV": {"over_valence": -0.1, "under_conduction": 0.54}, "from the edges of Si, eV": {"over_valence": 0.86, "under_conduction": 0.26}, "at the fixed atoms of charge −1": {"vertical_level_eV": 0.27, "relaxation_energy_eV": 0.37}, "at the fixed atoms of charge −2": {"vertical_level_eV": -0.28, "relaxation_energy_eV": 0.18}, "eV in a cell of twice the area": -0.09}}], "U = E(q+1) + E(q−1) − 2E(q), in eV, by q": {"−1": {"HSE06": 0.11, "HISS": 0.3, "TASK": 0.04, "r²SCAN": 0.1}}, "charge_states": [{"charge": "0", "formation_energy_eV": {"HSE06": 4.15, "HISS": 4.85, "r²SCAN": 3.97}, "in_HSE06": {"net_spin_moment_mu_B": 0, "atoms": [{"atom": "Si188", "bonds_angstrom": {"Si178": 2.357, "Si199": 2.359, "Si195": 2.504}, "bond_angles_degrees": [99.4, 100.4, 107.3], "iao_charge": -0.01, "iao_charge_in_the_clean_stack": 0.0}, {"atom": "Si181", "bonds_angstrom": {"Si176": 2.356, "Si196": 2.358, "Si191": 2.501}, "bond_angles_degrees": [99.6, 100.5, 107.3], "iao_charge": -0.02, "iao_charge_in_the_clean_stack": 0.0}, {"atom": "Si165", "bonds_angstrom": {"Si156": 2.354, "Si180": 2.357, "Si155": 2.49}, "bond_angles_degrees": [99.8, 99.9, 107.2], "iao_charge": -0.03, "iao_charge_in_the_clean_stack": 0.0}, {"atom": "Si169", "bonds_angstrom": {"Si159": 2.356, "Si179": 2.358, "Si151": 2.493}, "bond_angles_degrees": [99.7, 99.7, 107.3], "iao_charge": -0.02, "iao_charge_in_the_clean_stack": 0.0}], "distances_across_the_defect_angstrom": {"Si188–Si169": 2.94, "Si181–Si165": 2.96, "Si188–Si165": 3.5, "Si181–Si169": 3.5, "Si188–Si181": 3.51, "Si165–Si169": 3.54}, "largest_move_of_a_host_atom_angstrom": {"within 5 Å": 0.46, "beyond": 0.17}, "localised_orbitals": [{"eV": 0.02, "spin": "both", "filling": 0.0, "share_on_the_near_atoms": 0.62, "largest_shares": {"Si181": 0.11, "Si165": 0.11, "Si188": 0.08, "Si169": 0.08}}, {"eV": 0.06, "spin": "both", "filling": 0.0, "share_on_the_near_atoms": 0.61, "largest_shares": {"Si188": 0.11, "Si169": 0.11, "Si181": 0.08, "Si165": 0.08}}], "included_correction_for_periodic_images_eV": 0.0, "near_atoms_angstrom": {"Si188": [-1.73, -0.3, 1.04], "Si181": [1.73, 0.31, 1.04], "Si169": [-0.79, 1.58, -1.03], "Si165": [0.79, -1.58, -1.03], "Si151": [1.09, 2.29, -2.5], "Si195": [-1.16, -2.25, 2.5], "Si155": [-1.09, -2.29, -2.5], "Si191": [1.16, 2.25, 2.51], "Si156": [2.45, -1.22, -2.66], "Si159": [-2.45, 1.22, -2.66], "Si196": [2.45, -1.25, 2.66], "Si199": [-2.45, 1.25, 2.66], "Si178": [-3.65, -1.16, -0.02], "Si176": [3.65, 1.16, -0.02], "Si180": [1.28, -3.64, 0.02], "Si179": [-1.28, 3.64, 0.02], "Si141": [1.8, 0.6, -4.0]}}, "change of HSE06's formation energy in a cell of twice the area, eV": 0.01, "higher_forms_without_the_electronic_search": {"r²SCAN": [{"eV_higher": 0.04, "net_spin_moment_mu_B": 0}, {"eV_higher": 0.08, "net_spin_moment_mu_B": 0}, {"eV_higher": 0.26, "net_spin_moment_mu_B": 0, "new_bonds_angstrom": {"Si169–Si188": 2.64}, "broken_bonds_angstrom": {"Si151–Si169": 2.67, "Si159–Si169": 2.73, "Si169–Si179": 2.71}}]}}, {"charge": "−1", "formation_energy_eV": {"HSE06": 3.93, "HISS": 4.72, "r²SCAN": 3.6}, "in_HSE06": {"net_spin_moment_mu_B": 1, "atoms": [{"atom": "Si188", "bonds_angstrom": {"Si178": 2.348, "Si199": 2.351, "Si195": 2.401}, "bond_angles_degrees": [103.3, 104.2, 104.3], "iao_charge": -0.15, "iao_charge_in_the_clean_stack": 0.0}, {"atom": "Si181", "bonds_angstrom": {"Si176": 2.383, "Si196": 2.385, "Si191": 2.519}, "bond_angles_degrees": [97.1, 97.8, 105.5], "iao_charge": 0.04, "iao_charge_in_the_clean_stack": 0.0}, {"atom": "Si165", "bonds_angstrom": {"Si180": 2.376, "Si156": 2.377, "Si155": 2.509}, "bond_angles_degrees": [97.9, 98.0, 106.5], "iao_charge": 0.02, "iao_charge_in_the_clean_stack": 0.0}, {"atom": "Si169", "bonds_angstrom": {"Si179": 2.347, "Si159": 2.352, "Si151": 2.397}, "bond_angles_degrees": [102.4, 103.0, 103.7], "iao_charge": -0.17, "iao_charge_in_the_clean_stack": 0.0}], "distances_across_the_defect_angstrom": {"Si181–Si165": 2.75, "Si188–Si169": 3.37, "Si181–Si169": 3.39, "Si188–Si181": 3.43, "Si188–Si165": 3.45, "Si165–Si169": 3.48}, "largest_move_of_a_host_atom_angstrom": {"within 5 Å": 0.56, "beyond": 0.22}, "hirshfeld_spins": {"Si188": 0.25, "Si169": 0.2, "Si195": 0.06, "Si151": 0.05}, "hyperfine_couplings_MHz": [{"atom": "Si188", "isotope": "Si-29", "isotropic": -368.3, "principal_values": [-425.3, -341.6, -338.1]}, {"atom": "Si169", "isotope": "Si-29", "isotropic": -332.4, "principal_values": [-377.5, -311.8, -308.0]}, {"atom": "Si151", "isotope": "Si-29", "isotropic": -45.8, "principal_values": [-57.4, -41.0, -39.0]}, {"atom": "Si195", "isotope": "Si-29", "isotropic": -44.5, "principal_values": [-55.8, -40.0, -37.8]}], "localised_orbitals": [{"eV": -0.52, "spin": "down", "filling": 1.0, "share_on_the_near_atoms": 0.38, "largest_shares": {"Si169": 0.08, "Si188": 0.07, "Si165": 0.04, "Si181": 0.03}}, {"eV": -0.4, "spin": "up", "filling": 1.0, "share_on_the_near_atoms": 0.59, "largest_shares": {"Si169": 0.17, "Si188": 0.17, "Si151": 0.05, "Si195": 0.05}}, {"eV": 0.3, "spin": "down", "filling": 0.0, "share_on_the_near_atoms": 0.63, "largest_shares": {"Si188": 0.19, "Si169": 0.16, "Si195": 0.05, "Si151": 0.05}}, {"eV": 0.39, "spin": "up", "filling": 0.0, "share_on_the_near_atoms": 0.54, "largest_shares": {"Si181": 0.14, "Si165": 0.14, "Si191": 0.06, "Si155": 0.06}}, {"eV": 0.41, "spin": "down", "filling": 0.0, "share_on_the_near_atoms": 0.52, "largest_shares": {"Si181": 0.14, "Si165": 0.13, "Si191": 0.06, "Si155": 0.05}}], "included_correction_for_periodic_images_eV": 0.04, "near_atoms_angstrom": {"Si181": [1.64, 0.26, 0.96], "Si165": [0.79, -1.51, -0.97], "Si169": [-0.62, 1.67, -1.15], "Si188": [-1.7, -0.49, 1.19], "Si191": [1.13, 2.21, 2.47], "Si155": [-1.08, -2.24, -2.47], "Si151": [1.13, 2.41, -2.61], "Si195": [-1.23, -2.36, 2.62], "Si196": [2.4, -1.25, 2.63], "Si159": [-2.39, 1.27, -2.65], "Si156": [2.45, -1.18, -2.64], "Si176": [3.61, 1.16, -0.03], "Si199": [-2.46, 1.18, 2.66], "Si178": [-3.63, -1.17, 0.04], "Si180": [1.25, -3.62, 0.03], "Si179": [-1.25, 3.63, -0.04], "Si141": [1.83, 0.64, -4.01]}}, "change of HSE06's formation energy in a cell of twice the area, eV": 0.02, "higher_forms_without_the_electronic_search": {"r²SCAN": [{"eV_higher": 0.04, "net_spin_moment_mu_B": 1}, {"eV_higher": 0.08, "net_spin_moment_mu_B": 1, "broken_bonds_angstrom": {"Si151–Si169": 2.66, "Si159–Si169": 2.71, "Si169–Si179": 2.72}}]}}, {"charge": "−2", "formation_energy_eV": {"HSE06": 3.83, "HISS": 4.9, "r²SCAN": 3.33}, "in_HSE06": {"net_spin_moment_mu_B": 0, "atoms": [{"atom": "Si188", "bonds_angstrom": {"Si199": 2.356, "Si195": 2.356, "Si178": 2.424}, "bond_angles_degrees": [99.8, 100.6, 107.7], "iao_charge": -0.12, "iao_charge_in_the_clean_stack": 0.0}, {"atom": "Si181", "bonds_angstrom": {"Si191": 2.621, "Si165": 2.628, "Si196": 2.633, "Si169": 2.64}, "bond_angles_degrees": [84.8, 85.0, 95.1, 95.1, 179.8, 179.8], "iao_charge": 0.12, "iao_charge_in_the_clean_stack": 0.0}, {"atom": "Si165", "bonds_angstrom": {"Si180": 2.356, "Si156": 2.36, "Si155": 2.435, "Si181": 2.628}, "bond_angles_degrees": [100.6, 101.6, 106.7, 107.4, 107.4, 131.2], "iao_charge": -0.09, "iao_charge_in_the_clean_stack": 0.0}, {"atom": "Si169", "bonds_angstrom": {"Si179": 2.357, "Si151": 2.359, "Si159": 2.424, "Si181": 2.64}, "bond_angles_degrees": [99.7, 101.4, 106.5, 107.7, 108.0, 131.8], "iao_charge": -0.1, "iao_charge_in_the_clean_stack": 0.0}, {"atom": "Si176", "bonds_angstrom": {"Si166": 2.356, "Si161": 2.356, "Si186": 2.424}, "bond_angles_degrees": [99.8, 100.6, 107.7], "iao_charge": -0.11, "iao_charge_in_the_clean_stack": 0.0}], "distances_across_the_defect_angstrom": {"Si181–Si165": 2.63, "Si181–Si169": 2.64, "Si188–Si181": 2.67, "Si188–Si169": 3.54, "Si188–Si165": 3.55, "Si165–Si169": 3.55}, "new_bonds_angstrom": {"Si165–Si181": 2.63, "Si169–Si181": 2.64}, "broken_bonds_angstrom": {"Si176–Si181": 2.66}, "largest_move_of_a_host_atom_angstrom": {"within 5 Å": 1.17, "beyond": 0.25}, "localised_orbitals": [{"eV": -0.3, "spin": "both", "filling": 1.0, "share_on_the_near_atoms": 0.53, "largest_shares": {"Si165": 0.11, "Si191": 0.11, "Si169": 0.06, "Si196": 0.06}}, {"eV": -0.26, "spin": "both", "filling": 1.0, "share_on_the_near_atoms": 0.53, "largest_shares": {"Si188": 0.11, "Si176": 0.11, "Si169": 0.07, "Si196": 0.07}}], "included_correction_for_periodic_images_eV": 0.15, "near_atoms_angstrom": {"Si181": [0.92, 0.31, 0.68], "Si165": [0.77, -1.61, -1.1], "Si169": [-0.37, 1.75, -1.11], "Si188": [-1.52, -0.5, 1.37], "Si191": [1.07, 2.23, 2.47], "Si196": [2.21, -1.14, 2.47], "Si176": [3.36, 1.11, -0.01], "Si155": [-1.07, -2.32, -2.54], "Si159": [-2.26, 1.23, -2.55], "Si178": [-3.47, -1.15, 0.08], "Si195": [-1.24, -2.41, 2.72], "Si151": [1.23, 2.47, -2.68], "Si156": [2.48, -1.22, -2.67], "Si180": [1.26, -3.64, -0.01], "Si179": [-1.23, 3.65, -0.01], "Si199": [-2.47, 1.19, 2.71], "Si141": [1.87, 0.63, -4.01], "Si161": [3.08, 3.03, -1.35], "Si166": [4.31, -0.58, -1.35], "Si186": [5.31, 1.76, 1.28]}}, "change of HSE06's formation energy in a cell of twice the area, eV": 0.03, "higher_forms_without_the_electronic_search": {"r²SCAN": [{"eV_higher": 0.21, "net_spin_moment_mu_B": 0}]}}], "charges_tried_and_not_held": {"r²SCAN": {"+2": "a hole lay in the stack's own filled states, wholly or in part", "+1": "a hole lay in the stack's own filled states, wholly or in part", "−3": "an electron lay in the stack's own empty states, wholly or in part", "−4": "an electron lay in the stack's own empty states, wholly or in part"}}, "agreement_of_the_functionals": {"formation_energies_of_one_sign": "3 of 3"}, "run_times": ["r²SCAN relaxation in our DFT code (240 atoms): 79 s on 16 vCPUs (AMD EPYC).", "search of the defect's forms with the learned potential PET-MAD, 2 runs (239 atoms): 255 to 317 s each on 16 vCPUs (AMD EPYC).", "r²SCAN single point with a search for lower states in our DFT code (240 atoms): 116 s on 32 vCPUs (AMD EPYC).", "r²SCAN rough single points on the proposed forms in our DFT code, 5 runs (239 atoms): 269 to 291 s each on 16 vCPUs (AMD EPYC 9755, Intel Xeon 6975P-C).", "r²SCAN relaxation in our DFT code, 71 runs (239 atoms): 10 to 40 s each on one H100.", "relaxations with a learned potential, and not DFT, 6 runs (239 atoms): 5 to 17 s each on one shared H100.", "r²SCAN single point with a search for lower states in our DFT code, 3 runs (239 atoms): 18 to 19 s each on one H100.", "HSE06 relaxation in our DFT code (240 atoms): 18 s on one H200.", "HSE06 single point with a search for lower states in our DFT code (240 atoms): 51 s on one H200.", "HSE06 relaxation in our DFT code, 9 runs (239 to 480 atoms): 18 to 147 s each on one H100.", "HSE06 single point with a search for lower states in our DFT code, 6 runs (239 atoms): 51 to 207 s each on one H100.", "HSE06 single point with a search for lower states in our DFT code (239 atoms): 1,493 s on 60 vCPUs (AMD EPYC).", "HISS single point with a search for lower states in our DFT code, 3 runs (239 atoms): 66 to 76 s each on one H100.", "HISS single point with a search for lower states in our DFT code (240 atoms): 83 s on one H200.", "TASK single point with a search for lower states in our DFT code, 3 runs (239 atoms): 14 to 19 s each on one H100.", "TASK single point with a search for lower states in our DFT code (240 atoms): 118 s on 32 vCPUs (AMD EPYC)."]}